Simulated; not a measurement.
{"formula": "C8H4Br6", "space_group": "C2/c", "property": "band gap", "method": {"name": "HSE06, without phonons or spin–orbit coupling, but for the values that name the coupling", "program": "dft", "known_error": "In our tests on crystals of molecules or rare-gas atoms, HSE06's gap was 2 to 4.6 eV narrower than our G₀W₀'s and 3.8 narrower than one measured band gap, though 0.3 above one edge of absorption."}, "notes": ["HSE06's band edges were sought on its k-mesh, at points where the ground state's bands lie at or near their edges, and where its own levels pointed to a narrower gap. So a place that symmetry doesn't fix is usually taken from those bands, and is only rough.", "Coordinates of k are in the reciprocal axes of the conventional cell."], "values": {"band_gap_eV": 4.01, "gap_type": "indirect", "valence_top_at": "Γ", "conduction_bottom_at": "near k = (1, 0.25, 0)", "least_direct_gap_eV": 4.12, "least_direct_gap_at": "zone-boundary point k = (0.5, 0.5, 0)", "band_gap_with_spin_orbit_eV": 4.0}, "structure": {"cell": {"a": 10.139, "b": 6.469, "c": 19.124, "beta": 102.54}, "sites": [["C", "8f", 0.0492, 0.1183, 0.0618], ["C", "8f", 0.0506, 0.1966, 0.494], ["C", "8f", 0.0994, 0.0798, 0.5548], ["C", "8f", 0.1081, 0.2482, 0.1262], ["H", "8f", 0.0913, 0.35, 0.4904], ["H", "8f", 0.1769, 0.145, 0.597], ["Br", "8f", 0.0149, 0.4617, 0.3548], ["Br", "8f", 0.1641, 0.0838, 0.213], ["Br", "8f", 0.229, 0.1091, 0.8934]], "relaxed_in": "r²SCAN+rVV10", "starting_structure": "a measured one from the Crystallography Open Database"}, "ground_state": {"method": "r²SCAN+rVV10", "program": "dft", "energy_above_hull_meV_per_atom": 214, "band_gap_eV": 3.21, "magnetic_order": "none"}, "notes_on_the_results": {"notes": ["The gap with spin–orbit coupling is HSE06's, less the 0.01 eV that the coupling takes from the gap in r²SCAN on this structure."]}, "run_times": {"this_property": ["HSE06 single point with band energies (36 atoms, 9 k-points, bands at 6 k-points): 25 s on 16 vCPUs (Intel Xeon).", "r²SCAN single point (36 atoms, 15 k-points): 8 s on 4 vCPUs (AMD EPYC).", "r²SCAN single point (36 atoms, 72 k-points): 12 s on 16 vCPUs (AMD EPYC).", "r²SCAN single point with band energies, 2 runs (36 atoms, 15 k-points): 8 s (bands at 18 k-points) and 17 s (bands at 48 k-points) on 16 vCPUs.", "r²SCAN+SOC single point with band energies (36 atoms, 15 k-points, with a search for the band edges over many further k-points): 24 s on 16 vCPUs (Intel Xeon).", "Together these used 23 vCPU-minutes.", "Of these, the runs added for a study of the band edges with spin–orbit coupling (methods run: r²SCAN, r²SCAN+SOC) used 17 vCPU-minutes.", "A calculation may also rest on runs that weren't added for it."]}}